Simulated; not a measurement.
{"material": "amorphous SiO₂/largely crystalline HfO₂ with an oxide layer of Na", "family": "dipole layers between amorphous silica and largely crystalline hafnia", "design": {"dopant": "Na", "codopant": null, "share": 50}, "added_cations_1e14_per_cm2": {"Na": 7.26}, "method": "Learned potentials made this structure. NEP89 quenched the two films, and PET-MAD relaxed them, and then, with every mass set to 25 u, melted the middle of the stack at 5000 K, held it at 3200 K for 4.5 ps, cooled it to 1400 K in 9 ps and then to 100 K, and relaxed it. r²SCAN at 500 eV (PAW, Γ point, dipole correction) then relaxed it for up to 12 steps, towards 0.12 eV/Å. Atoms tagged 0 stayed where the potentials put them, and those tagged 2 moved as one body. The undoped stacks' and crystalline oxides' values were calculated beforehand in the DFT code, with the same PAW files. A threshold shift is the vacuum step of a blank, which is the same stack with a layer of HfO₂, less this stack's.", "check_against_measurements": "This method missed its check: for six elements, differences between mean shifts were 0.32 V off, where 0.25 was allowed and predicting no change gives 0.44. That supports a large change's direction, and not its size. The other quantities are unchecked. No measured shift was compared for Na.", "limits": "There is no silicon channel, gate metal or fixed charge, and the layer was put at the interface by hand. The potentials have no explicit long-range electrostatics. PET-MAD's energies favour large dipoles more than r²SCAN's do, so it probably exaggerates differences between layers. The slab's free faces can set its gap. The melt's height is fixed by an assumed volume for each oxide, which the added thickness mostly repeats.", "note": "This is one small glass. Its step scatters from glass to glass by 0.6 to 1.2 V, depending on the layer, so only the mean of many is a prediction. A state's shares are as the DFT code divides it among the atoms, and another division would give other shares.", "zero_of_the_shifts": "The blank only adds HfO₂ to HfO₂, which should shift nothing, yet its vacuum step lies 0.26 ± 0.05 V from that of the stack with no layer, for an unknown cause. So the zero of these shifts is unsure by about that much, and those from the blank were mostly more negative than the measured ones.", "threshold_shift_of_all_cells_V": {"mean": -1.595, "standard_error": 0.097, "cells": 127, "mean_from_the_stack_with_no_layer": -1.33}, "r2SCAN": {"vacuum_step_hafnia_less_silica_eV": 0.039, "slab_gap_eV": 3.815, "highest_filled_state_shares": {"Si": 0.0, "O": 0.93, "Hf": 0.05, "Na": 0.01}, "lowest_empty_state_shares": {"Si": 0.26, "O": 0.67, "Hf": 0.01, "Na": 0.06}, "threshold_shift_V": -1.306, "largest_force_left_eV_per_angstrom": 0.084, "dopants": {"Na": {"effective_coordination_number": 3.95, "oxygen_bond_angstrom": 2.352, "share_of_its_oxygens_on_Si": 0.67, "share_of_its_oxygens_on_Hf": 0.48}}, "Si_O_Si_bridges": 43, "oxygens_on_one_Si": 10, "O_O_bonds": 0}, "structure_from_the_learned_potentials": {"cell_angstrom": [10.5, 10.5, 28.0], "elements": "Si O Si O O O O O O Si O O Si O O O Si O O O Si O O O Si O O O O O Si O Si Si Si Si Si Si O O O O O Si Si O O O Si O O Si O Si Si O O Si O Si O O O O Si O O O O O Si O O O O Hf O O O O Hf O O Hf O Hf Hf O O O O O Hf O Hf O Hf O Hf Hf Hf O Hf O Hf O Hf O Hf O O Hf O O Hf O Hf O O O O O O Hf Hf Hf Hf O O O O Hf O O O O O O O O O Hf O O Na O Na Na O O Na Na O Na Na Na", "tags": "110101100111101110000000111110101111000111001001001010011001101110010001122221121222121211112112111212122211222112112211121112211222222211112212111111111111", "positions_angstrom": [[8.202, 2.304, 11.942], [0.078, 8.01, 15.1], [9.562, 9.841, 6.55], [1.109, 6.535, 11.187], [8.583, 8.67, 5.942], [9.601, 3.212, 11.701], [0.381, 1.064, 11.134], [3.155, 3.699, 8.105], [9.185, 4.072, 5.845], [2.726, 6.696, 10.968], [2.502, 0.065, 10.155], [9.312, 1.445, 17.09], [7.681, 7.789, 9.753], [2.905, 9.26, 7.837], [4.892, 9.496, 9.686], [5.535, 3.405, 9.869], [3.289, 9.381, 9.388], [1.441, 1.63, 7.54], [7.373, 2.01, 6.024], [2.531, 6.176, 7.555], [7.741, 3.559, 6.476], [5.068, 5.57, 7.834], [2.299, 7.861, 5.614], [6.284, 1.317, 8.296], [1.334, 10.248, 11.337], [1.28, 3.06, 9.842], [9.115, 7.186, 10.146], [5.796, 6.858, 13.788], [8.442, 0.934, 12.683], [8.574, 0.166, 7.566], [5.81, 8.77, 10.801], [7.752, 3.458, 8.131], [4.529, 7.807, 13.36], [6.738, 2.65, 9.2], [6.734, 6.241, 14.974], [6.587, 3.14, 14.296], [7.122, 0.737, 7.039], [2.515, 6.272, 5.937], [0.587, 4.054, 7.56], [3.938, 8.55, 14.594], [6.467, 4.671, 14.847], [3.368, 5.518, 10.01], [2.121, 0.061, 5.636], [1.067, 1.28, 5.971], [9.842, 6.896, 14.197], [4.037, 5.784, 5.46], [10.129, 0.573, 5.637], [2.871, 8.014, 10.09], [3.575, 5.255, 8.389], [0.416, 9.106, 7.061], [8.266, 6.621, 14.57], [7.108, 8.424, 6.64], [7.733, 2.06, 10.375], [5.492, 5.781, 6.274], [1.964, 9.177, 6.511], [6.276, 7.183, 10.418], [5.271, 8.892, 12.292], [1.657, 3.068, 8.277], [7.347, 8.009, 8.2], [0.574, 2.668, 11.279], [0.217, 5.558, 14.092], [6.373, 9.893, 6.481], [3.598, 6.826, 12.336], [1.669, 3.131, 12.361], [10.344, 7.577, 11.215], [0.985, 2.749, 5.262], [1.237, 5.369, 5.389], [0.287, 9.072, 10.744], [6.233, 7.219, 6.008], [6.572, 4.59, 5.948], [0.334, 4.105, 5.959], [1.902, 9.971, 12.741], [9.664, 7.581, 12.674], [2.366, 8.15, 20.917], [0.603, 3.217, 22.732], [4.114, 7.037, 21.204], [5.86, 5.63, 20.718], [0.619, 6.819, 19.043], [2.804, 1.354, 16.732], [7.619, 0.41, 22.669], [5.767, 0.478, 18.619], [4.11, 3.221, 22.731], [0.609, 0.408, 22.675], [4.108, 1.786, 21.206], [4.094, 6.48, 19.007], [0.614, 7.034, 21.211], [9.302, 5.382, 18.579], [7.606, 3.22, 22.728], [7.493, 4.334, 18.591], [7.372, 9.675, 18.509], [7.412, 9.207, 15.614], [0.653, 2.681, 15.347], [9.357, 4.37, 22.305], [5.884, 1.697, 17.041], [5.916, 5.664, 18.502], [2.353, 0.374, 20.72], [9.206, 0.247, 18.651], [1.837, 9.294, 17.305], [7.723, 2.767, 17.238], [2.356, 4.369, 22.306], [0.625, 7.75, 17.076], [5.858, 2.901, 20.91], [1.431, 3.99, 14.183], [4.107, 5.661, 22.672], [0.604, 1.783, 21.203], [4.121, 8.469, 22.732], [7.874, 8.222, 17.176], [0.514, 4.256, 18.922], [5.86, 4.371, 22.3], [7.614, 8.47, 22.73], [5.865, 8.153, 20.909], [4.063, 2.959, 16.323], [7.074, 3.254, 12.702], [9.358, 5.63, 20.725], [2.253, 5.432, 18.577], [6.396, 6.689, 16.543], [9.368, 9.622, 22.301], [9.368, 8.151, 20.917], [2.103, 6.434, 16.898], [0.678, 1.29, 18.901], [7.651, 1.647, 19.073], [0.619, 8.466, 22.738], [7.572, 6.884, 19.036], [2.657, 0.265, 18.371], [0.599, 2.811, 17.398], [7.61, 1.786, 21.199], [5.867, 9.619, 22.301], [9.308, 6.679, 17.068], [4.107, 1.587, 19.164], [5.862, 0.377, 20.718], [7.606, 5.662, 22.678], [7.614, 7.037, 21.205], [4.111, 0.41, 22.674], [2.356, 2.898, 20.92], [9.363, 0.376, 20.714], [2.351, 5.625, 20.722], [3.18, 4.107, 14.914], [9.689, 9.119, 17.711], [5.093, 4.27, 17.411], [9.428, 3.958, 17.074], [0.608, 5.658, 22.682], [2.366, 9.619, 22.306], [2.45, 3.731, 17.507], [9.357, 2.904, 20.912], [5.61, 0.075, 15.224], [4.389, 9.691, 18.107], [2.057, 9.731, 14.882], [3.708, 2.43, 10.784], [7.744, 2.513, 15.208], [5.186, 2.395, 14.545], [7.948, 9.304, 13.395], [5.818, 5.044, 11.404], [7.389, 9.245, 10.542], [3.897, 7.895, 16.792], [9.445, 1.169, 14.772], [9.028, 0.216, 10.073]]}, "structure_after_r2SCAN": {"cell_angstrom": [10.5, 10.5, 28.0], "elements": "Si O Si O O O O O O Si O O Si O O O Si O O O Si O O O Si O O O O O Si O Si Si Si Si Si Si O O O O O Si Si O O O Si O O Si O Si Si O O Si O Si O O O O Si O O O O O Si O O O O Hf O O O O Hf O O Hf O Hf Hf O O O O O Hf O Hf O Hf O Hf Hf Hf O Hf O Hf O Hf O Hf O O Hf O O Hf O Hf O O O O O O Hf Hf Hf Hf O O O O Hf O O O O O O O O O Hf O O Na O Na Na O O Na Na O Na Na Na", "tags": "110101100111101110000000111110101111000111001001001010011001101110010001122221121222121211112112111212122211222112112211121112211222222211112212111111111111", "positions_angstrom": [[8.281, 2.176, 11.824], [-0.002, 7.804, 14.877], [9.562, 9.841, 6.55], [1.131, 6.478, 11.016], [8.583, 8.67, 5.942], [9.668, 3.114, 11.699], [0.442, 0.992, 11.075], [3.155, 3.699, 8.105], [9.185, 4.072, 5.845], [2.749, 6.652, 10.92], [2.567, -0.002, 10.17], [9.309, 1.206, 16.81], [7.688, 7.729, 9.732], [2.905, 9.26, 7.837], [4.971, 9.471, 9.56], [5.619, 3.384, 9.934], [3.356, 9.351, 9.367], [1.441, 1.63, 7.54], [7.373, 2.01, 6.024], [2.531, 6.176, 7.555], [7.741, 3.559, 6.476], [5.068, 5.57, 7.834], [2.299, 7.861, 5.614], [6.284, 1.317, 8.296], [1.357, 10.156, 11.285], [1.253, 3.064, 9.821], [9.146, 7.114, 9.984], [5.883, 6.928, 13.549], [8.518, 0.797, 12.545], [8.574, 0.166, 7.566], [5.818, 8.734, 10.728], [7.752, 3.458, 8.131], [4.523, 7.776, 13.247], [6.778, 2.622, 9.204], [6.714, 6.062, 14.662], [6.523, 3.022, 14.054], [7.122, 0.737, 7.039], [2.515, 6.272, 5.937], [0.587, 4.054, 7.56], [3.97, 8.479, 14.518], [6.172, 4.599, 14.265], [3.399, 5.467, 10.0], [2.121, 0.061, 5.636], [1.067, 1.28, 5.971], [9.837, 6.66, 13.964], [4.037, 5.784, 5.46], [10.129, 0.573, 5.637], [2.997, 7.962, 10.056], [3.575, 5.255, 8.389], [0.416, 9.106, 7.061], [8.286, 6.23, 14.281], [7.108, 8.424, 6.64], [7.865, 1.968, 10.246], [5.492, 5.781, 6.274], [1.964, 9.177, 6.511], [6.276, 7.133, 10.38], [5.126, 8.9, 12.146], [1.657, 3.068, 8.277], [7.347, 8.009, 8.2], [0.638, 2.59, 11.252], [0.309, 5.399, 13.823], [6.373, 9.893, 6.481], [3.547, 6.754, 12.327], [1.786, 3.011, 12.304], [10.364, 7.498, 11.059], [0.985, 2.749, 5.262], [1.237, 5.369, 5.389], [0.31, 9.004, 10.624], [6.233, 7.219, 6.008], [6.572, 4.59, 5.948], [0.334, 4.105, 5.959], [1.852, 9.802, 12.697], [9.636, 7.426, 12.484], [2.415, 7.86, 20.621], [0.652, 2.927, 22.436], [4.164, 6.746, 20.908], [5.91, 5.34, 20.422], [0.672, 6.534, 18.746], [2.917, 0.952, 16.42], [7.668, 0.12, 22.373], [5.81, 0.089, 18.338], [4.16, 2.931, 22.435], [0.659, 0.118, 22.379], [4.158, 1.496, 20.91], [4.164, 6.057, 18.624], [0.664, 6.744, 20.915], [9.38, 5.109, 18.324], [7.656, 2.93, 22.432], [7.603, 4.059, 18.534], [7.438, 9.358, 18.251], [7.407, 8.864, 15.359], [0.758, 2.54, 15.158], [9.407, 4.079, 22.009], [5.946, 1.209, 16.698], [6.033, 5.328, 18.219], [2.403, 0.083, 20.424], [9.236, -0.015, 18.336], [1.896, 8.972, 17.082], [7.594, 2.586, 17.077], [2.406, 4.078, 22.01], [0.662, 7.469, 16.788], [5.908, 2.611, 20.614], [1.587, 3.899, 14.108], [4.157, 5.37, 22.376], [0.654, 1.493, 20.907], [4.171, 8.179, 22.436], [7.938, 7.921, 16.915], [0.589, 3.964, 18.658], [5.909, 4.08, 22.004], [7.664, 8.179, 22.434], [5.915, 7.863, 20.613], [4.168, 2.558, 16.15], [7.084, 3.063, 12.493], [9.407, 5.339, 20.429], [2.296, 5.126, 18.281], [6.434, 6.363, 16.267], [9.417, 9.332, 22.005], [9.418, 7.861, 20.621], [2.054, 6.042, 16.542], [0.722, 0.989, 18.611], [7.642, 1.347, 18.792], [0.669, 8.176, 22.442], [7.588, 6.603, 18.725], [2.705, -0.049, 18.138], [0.585, 2.538, 17.185], [7.66, 1.495, 20.903], [5.917, 9.328, 22.005], [9.355, 6.375, 16.785], [4.182, 1.305, 18.837], [5.912, 0.087, 20.422], [7.655, 5.372, 22.382], [7.664, 6.746, 20.909], [4.161, 0.12, 22.378], [2.405, 2.607, 20.624], [9.413, 0.086, 20.418], [2.401, 5.335, 20.426], [3.344, 3.846, 14.818], [9.738, 8.843, 17.431], [5.604, 3.741, 17.039], [9.411, 3.663, 16.896], [0.658, 5.368, 22.386], [2.416, 9.329, 22.01], [2.61, 3.37, 17.348], [9.406, 2.614, 20.616], [5.628, -0.251, 14.908], [4.381, 9.301, 18.012], [2.181, 9.802, 14.826], [3.928, 2.464, 11.187], [7.712, 2.627, 15.039], [5.217, 2.112, 14.269], [8.22, 9.196, 13.305], [5.988, 5.022, 11.524], [7.421, 9.171, 10.549], [3.914, 7.587, 16.598], [9.449, 1.269, 14.56], [9.091, 0.103, 10.029]]}, "run_times": ["melt and quench of 2 cells with the learned potential PET-MAD, 64 runs (156 atoms): 2,113 to 5,849 s each on 4 vCPUs (AMD EPYC, Intel Xeon).", "r²SCAN relaxation, 127 runs (156 atoms): 108 to 734 s each on 16 vCPUs (AMD EPYC, Intel Xeon).", "HSE06 single point, 4 runs (156 atoms): 373 to 751 s each on 16 vCPUs (AMD EPYC, Intel Xeon)."]}